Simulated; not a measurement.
{"formula": "SrIrSbO6", "space_group": "P-31c", "property": "effective masses", "method": {"name": "r²SCAN without spin–orbit coupling or phonons, as the bare bands' conductivity masses, averaged over each edge's carriers at 300 K", "program": "The DFT code and BoltzTraP2 26.3.1", "known_error": "We have no test on magnets or on bands as narrow as its electrons', whose masses depend strongly on the functional, and whose real carriers often hop as small polarons."}, "notes": ["A carrier's mass is the harmonic mean over directions.", "The distance to the next band is the least at one k-point, among the states within 0.1 eV of the edge.", "The moments are held in their order, which a real crystal may have lost at 300 K. Another order, even of nearly the same energy, can halve or double a heavy mass.", "Values are capped at 50 mₑ. A heavier mass is only rough, and the interpolation's noise can make it far too light.", "Coordinates of k are in the reciprocal axes of the conventional cell.", "The remaining notes are on the crystal's structure and ground state.", "With spin–orbit coupling a gap in r²SCAN is usually too narrow, so it needn't be nearer the real one than the gap without.", "The magnetic orders were compared without spin–orbit coupling, which is strong on Ir, and can change which is lowest.", "r²SCAN can choose the wrong magnetic order, or give one to a crystal that really has none."], "caution": "Some of these results are doubtful; see the notes after them.", "structure": {"cell": {"a": 5.274, "c": 10.719}, "sites": [["Sr", "2b", 0, 0, 0], ["Ir", "2c", "1/3", "2/3", 0.25], ["Sb", "2d", "2/3", "1/3", 0.25], ["O", "12i", 0.0047, 0.3797, 0.148]], "relaxed_in": "r²SCAN", "starting_structure": "a calculated one from the Alexandria database"}, "values": {"electron_mass_mₑ": 22, "electron_masses_by_direction_mₑ": {"in the ab plane": 14, "along c": "over 50"}, "electron_density_of_states_mass_mₑ": 26, "effective_density_of_conduction_states_at_300_K_per_cm3": 3.4e+21, "conduction_bottom_at": "near k = (0.4, −0.2, 0.4)", "distance_to_the_next_conduction_band_of_its_spin_eV": 0.0, "hole_mass_mₑ": 2.0, "hole_masses_by_direction_mₑ": {"in the ab plane": 1.3, "along c": "over 50"}, "hole_density_of_states_mass_mₑ": 4.3, "effective_density_of_valence_states_at_300_K_per_cm3": 2.3e+20, "valence_top_at": "near k = (0.66, −0.32, 0.36)", "distance_to_the_next_valence_band_of_its_spin_eV": 0.45}, "ground_state": {"method": "r²SCAN", "program": "dft", "energy_above_hull_meV_per_atom": 34, "magnetic_order": "antiferromagnetic", "kind_of_order_is_decided_in_this_method": false}, "notes_on_the_results": {"notes": ["Spin–orbit coupling, which is left out, takes much of r²SCAN's gap, so the real masses may be far from these, and even several times lighter.", "Electrons, whose edge lies at a point near k = (0.4, −0.2, 0.4): 14.5 mₑ in the ab plane and 2300 along c, with a harmonic mean of 21.7. Their density-of-states mass, with all bands and valleys, is 26.2 mₑ. At the edge's own wavevector, the next band of its spin lies 0.22 eV higher. Among the states within 0.1 eV of the edge, that vertical distance falls to zero.", "Holes, whose edge lies at a point near k = (0.66, −0.32, 0.36): 1.31 mₑ in the ab plane and 520 along c, with a harmonic mean of 1.97. Their density-of-states mass, with all bands and valleys, is 4.34 mₑ. At the edge's own wavevector, the next band of its spin lies 0.59 eV lower. Among the states within 0.1 eV of the edge, that vertical distance falls to about 0.45 eV.", "HSE06 puts the conduction bottom at L, so the electrons' masses may differ from these.", "The gap of these bands, 0.26 eV, is well under HSE06's, 1.39, but HSE06 can overstate the gaps of such compounds, so either may be the nearer.", "The real crystal may be a metal, without these band edges.", "The remaining notes are on the crystal's structure and ground state.", "The magnetic order is undecided, since the lowest states are too close to rank with confidence.", "Without a U, the gap in r²SCAN of a compound with moments on an open d shell can be several times too narrow.", "By the formula's charges, its Ir has four 5d electrons, and in an octahedron spin–orbit coupling usually leaves such an ion with no moment (J = 0). So the real crystal may well have no moments on Ir, and no order of them. In our tests K₂OsBr₆ and Ba₂YIrO₆ kept their moments even with the coupling, though both are really non-magnetic (Warzanowski et al., doi:10.1103/PhysRevB.108.125120, 2023; and Hammerath et al., arXiv:1707.06027, 2017)."]}, "run_times": {"this_property": ["r²SCAN single point with band energies, 6 runs (18 atoms, 196 k-points, spin-polarised): from 15 s (bands at 2 k-points) to 75 s (bands at 320 k-points) on 16 vCPUs (AMD EPYC), summing to 3.9 min.", "BoltzTraP2, band interpolation and Boltzmann transport (18 atoms, 6 bands, 209 irreducible k-points): 4 s on 4 vCPUs (AMD EPYC).", "Together these used 62 vCPU-minutes."]}}